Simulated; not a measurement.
{"title": "HF breaking the Si–O back bond of (*O)₂SiF₂, with MeOH as the proton's relay, on α-cristobalite SiO₂(101) with 4.9 single silanols per nm² (after 1 HF)", "sort": "cleavage of a back bond", "process": "chemical etching, by neutral molecules or atoms in a vacuum, with no ions, light or solvent", "equation": "(*O)₂SiF₂ + HF(g) + MeOH(g) → (*O)SiF₃ + *OH + CH₃OH(g)", "notation": "A star marks an atom that is bound to the rest of the solid, a dot a dangling bond, and (g) one molecule or atom in the gas.", "surface": "α-cristobalite SiO₂(101) with 4.9 single silanols per nm². On the reacting Si atom, F took the place of OH. The surface had already been through (*O)₃SiF + HF(g) → (*O)₂SiF₂ + *OH. Each earlier step gave the lowest such product that a search found, whatever its barrier.", "molecules": ["HF, hydrogen fluoride", "MeOH, methanol"], "series": [{"series": "A molecule breaks one of a surface atom's bonds (the etchant: HF; the surface: α-cristobalite SiO₂(101) with 4.9 single silanols per nm²; the site: 1; the bond: to *O (a back bond); the atom's end groups: F₂; the atom's bonds to the solid: 2; the earlier steps: 1 × HF)", "what_changes": "the proton's relay", "here": "MeOH"}, {"series": "A molecule breaks one of a surface atom's bonds (the etchant: HF; the proton's relay: MeOH; the atom's end groups: F₂; the atom's bonds to the solid: 2; the earlier steps: 1 × HF; the kind of bond: one to the solid)", "what_changes": "the surface and its site", "here": "α-cristobalite SiO₂(101) with 4.9 single silanols per nm²; site 1; (*O)₂SiF₂; bond to *O (a back bond)"}, {"series": "A molecule breaks one of a surface atom's bonds (the etchant: HF; the proton's relay: MeOH; the surface: α-cristobalite SiO₂(101) with 4.9 single silanols per nm²; the site: 1; the atom's end groups at first: F; the kind of bond: one to the solid; the earlier steps' gas: HF)", "what_changes": "the number of earlier steps on that atom", "here": "1, (*O)₂SiF₂, bond to *O (a back bond)"}], "method": {"slab": "The slab was cut from the bulk crystal, with two sheets of tetrahedra. Its lowest layers are held at the bulk's places, and their cut bonds are capped with H. Its top was annealed with the learned potential PET-MAD-S 1.6, and r²SCAN+rVV10 then chose among several forms. For this record DFT relaxed all but the 40 held atoms of the slab's 113 (Si₃₂H₁₆O₆₃F₂), in a periodic cell of 12.86 by 12.86 Å at 99° (1.63 nm²) that is 25 Å high. The cell's sides and the held atoms' places were set beforehand, with our DFT code, another plane-wave PAW code.", "dft": "Plane-wave PAW DFT in VASP 6.6.1, with a cutoff of 500 eV, the Γ point alone, Gaussian smearing of 0.01 eV and a dipole correction. Each gas is one molecule in a box, at the same cutoff. The PAW datasets are VASP's C_GW_new, F_GW_new, H_GW, O_GW_new and Si, whose projectors are applied in real space on slabs. Structures were converged on r²SCAN+rVV10's own forces, to 0.03 eV/Å unless a doubt says otherwise, by our optimiser, in which a learned potential only chooses the next point. Each energy is then a single point from a fresh start, with its total moment held at a whole number. Where a closed shell on a slab had orbitals that polarise easily, or a narrow gap, a start with opposed moments was tried too, and a triplet if that won, if the gap was narrow or, in r²SCAN+rVV10, if one atom had filled and empty levels close together. A molecule with a small gap was tried at other total moments. Other methods began from r²SCAN+rVV10's moments, and on a slab kept an open shell's total. The lowest state is given, and that search can miss a lower one. The values in HSE06-D3(BJ), rev-vdW-DF2 and RPBE are such single points on r²SCAN+rVV10's structures, and not those methods' own minima or saddles. RPBE has no dispersion term, so can put a state that dispersion binds, as it does a large adsorbed molecule, far too high. Short launches in RPBE start each run, seed its spins, and print the charges of r²SCAN+rVV10's orbitals, which they then hold still. Their energies and forces, of which VASP can warn, aren't used. HSE06's exact exchange is on VASP's coarser grid (PRECFOCK = Fast), which by an estimate puts about 1% of such cases off by 0.02 to 0.05 eV, or over 10% of a small value.", "search": "Paths were searched with the potential PET-MAD (PET-MAD-S 1.6, learned from r²SCAN without spin), with D3(BJ) added. From 2 choices of reacting atoms it relaxed 179 poses with the bonds half made, tried to climb from 36 of them to saddles, and drove the bonds from 16 other starts, and found 14 paths, repeats included. 8 of the lowest paths were then tried in DFT. The record gives one that runs downhill from the gas if there is one, and otherwise the lowest, preferring those without side reactions. Each saddle has a negative curvature in DFT, and was followed down on both sides. A lower path, or another reaction altogether, may exist. Any barrier between the gas and the path's start wasn't searched for in DFT. Beside those counts, a second search from 38 new starts, with another learned potential, offered DFT two further paths. The path that is given came from it. The lowest product was also sought by a second search, from new starts. Adsorbed forms were then sought again, by 236 relaxations on PET-MAD, this time also keeping those in which a proton passes to a base. DFT relaxed none of the new forms.", "clusters": "A value “on a cluster” is the slab's in HSE06-D3(BJ), plus the named method's less HSE06-D3(BJ)'s on CH9F3O3Si2, which is cut from each structure around the reacting atoms, with H on its 4 cut bonds. A gas is its own cluster. Those runs are PySCF's, all-electron and scalar-relativistic (X2C), with density fitting and no counterpoise correction. The functionals are in x2c-TZVPPall with added diffuse functions, and the VV10 and rVV10 terms are evaluated on densities that were converged without them. CCSD(T) is on restricted Hartree–Fock orbitals in x2c-TZVPPall, with a frozen core, and without the empty natural orbitals that MP2 and HSE06 hardly fill. MP2 adds those orbitals and the step to x2c-QZVPPall with diffuse functions, without extrapolating. Whatever the cluster leaves out, such as most of a molecule's binding by dispersion, stays the hybrid's. As a test of the cut, the change from r²SCAN+rVV10 to HSE06-D3(BJ) in the barrier differs by 0.01 eV between cluster and slab, or 2% of that value. In six steps of deposition, ωB97M-V's values on a cluster lay a mean 0.07 eV (6%) from its values on the whole slab in our DFT code, mostly binding more, and 0.19 eV (25%) for one adsorption.", "zero_point_terms": "They are harmonic, from the vibrations of 14 atoms at and around the reacting bonds, with all the others held. DFT's are from central differences of 0.03 Å, which soften the turning of an X–H, so that a free H₂'s or HF's reads up to about 200i cm⁻¹. "}, "known_errors": ["Where 17 saddles from the same search were set against experiments, mostly for small molecules on silicon and metals, r²SCAN+rVV10's energy from the gas was off by 0.38 eV on average (70% of their mean size), and too low in 16. Against seven measured activation energies of eliminations from silanes, halodisilanes and germanes in the gas, r²SCAN+rVV10 with zero-point terms was off by 0.18 eV on average (8%), and missed our mark on the changes between like reactions (0.28 eV off, or about 100% of their mean size). On those molecules ωB97M-V (7%) and CCSD(T) (5%) met our marks. The highest step of one atom's removal didn't predict the measured activation energies of eight whole etches of Si and SiO₂, and missed our mark. Three of those, all by halogens or their atoms, had a stage for which no path to a stable product was found, and the other five were off by 0.8 eV on average (about 80%). These checks, and any counts of repeated searches, are from calculations in our DFT code, another code. The quickest 26 of 28 steps that were searched afresh in both codes had the same sort of outcome, though in one a search found only a part of the path. Their r²SCAN+rVV10 barriers and other energies differed by a mean 0.018 eV (under 2%), and by at most 0.05 eV but for two reaction energies (0.13 and 0.28 eV), whose searches probably found different products. The other 2 weren't compared.", "In a random 44 steps with a whole barrier, a harder search from another seed moved that by a mean 0.04 eV (3%), and lowered no highest saddle by over 0.05 eV, but in two it found only a barrier 0.3 or 0.5 eV (5 or 48%) higher. Of eight with a partial or stray path, it lowered one by 1.05 eV (75% of those barriers' mean). Of 11 with no barrier, it gave a saddle in one. ", "Energies are electronic ones, extrapolated to no smearing, with no zero-point, thermal or entropy terms and no spin–orbit coupling. They hold for this slab and coverage, and the slab's size wasn't varied for this case.", "A lower adsorbed form may still lie nearby. ", "A surface that earlier steps prepared may not be in its lowest form. "], "doubts": ["Some of these results are doubtful; see the notes after them."], "reacting_bonds": {"mechanism_searched": "The reacting Si atom gains F, and the O atom from which it parts gains H. The proton goes by way of MeOH, which takes it and gives up one of its own.", "site_and_mechanism": "by a relay", "bonds_to_form": ["Si81–F114", "O117–H115", "O85–H121"], "bonds_to_break": ["F114–H115", "O117–H121", "Si81–O85"]}, "outcome": "4 saddles were found on the path. The step's largest rise is from the adsorbed complex to the products apart.", "values": [{"quantity": "barrier", "definition": "The energy of saddle 2 less that of the adsorbed complex. It's the path's largest rise from a minimum to a later saddle. The path itself starts 0.50 eV above the latter, and no barrier between those two was calculated. Each method takes its own largest such value, among the sound states that it calculated, so in HSE06-D3(BJ) it's from the adsorbed complex to saddle 3.", "eV": {"r²SCAN+rVV10": 0.74, "CCSD(T) on a cluster": 0.9, "HSE06-D3(BJ)": 0.91, "rev-vdW-DF2": 0.82, "RPBE": 1.17, "ωB97M-V on a cluster": 0.81}, "agreement": "The slab's 3 methods with dispersion span 0.17 eV, or 23% of r²SCAN+rVV10's value.", "zero_point_term_to_add_eV": {"r²SCAN+rVV10": 0.02}}, {"quantity": "saddle's energy from the gas", "definition": "The energy of saddle 2 less that of the reactants apart. It's negative where the saddle lies below the gas's level. Each method takes its own largest such value, among the sound states that it calculated, so in HSE06-D3(BJ) it's from the reactants apart to saddle 3.", "eV": {"r²SCAN+rVV10": -0.73, "CCSD(T) on a cluster": -0.37, "HSE06-D3(BJ)": -0.48, "rev-vdW-DF2": -0.59, "RPBE": 0.44, "ωB97M-V on a cluster": -0.51}, "agreement": "The slab's 3 methods with dispersion agree on the sign, and span 0.25 eV, or 34% of r²SCAN+rVV10's value. RPBE, without dispersion, has the opposite sign to r²SCAN+rVV10.", "zero_point_term_to_add_eV": {"r²SCAN+rVV10": 0.15}}, {"quantity": "reverse barrier", "definition": "The energy of saddle 2 less that of the path's end. It's the largest such rise on the way back from the path's end. Each method takes its own largest such value, among the sound states that it calculated, so in HSE06-D3(BJ) it's from the path's end to saddle 3.", "eV": {"r²SCAN+rVV10": 0.37, "CCSD(T) on a cluster": 0.51, "HSE06-D3(BJ)": 0.43, "rev-vdW-DF2": 0.37, "RPBE": 0.64, "ωB97M-V on a cluster": 0.43}, "agreement": "The slab's 3 methods with dispersion span 0.06 eV, or 16% of r²SCAN+rVV10's value.", "zero_point_term_to_add_eV": {"r²SCAN+rVV10": 0.0}}, {"quantity": "largest rise", "definition": "Each method's own largest rise from one state to a later one, between the reactants and the products, among the states that it calculated. In r²SCAN+rVV10 it's from the adsorbed complex to the products apart.", "eV": {"r²SCAN+rVV10": 1.04, "CCSD(T) on a cluster": 0.98, "HSE06-D3(BJ)": 1.11, "rev-vdW-DF2": 1.09, "RPBE": 1.17, "ωB97M-V on a cluster": 1.0}, "agreement": "The slab's 3 methods with dispersion span 0.07 eV, or 7% of r²SCAN+rVV10's value.", "zero_point_term_to_add_eV": {"r²SCAN+rVV10": -0.03}}, {"quantity": "adsorption energy", "definition": "The energy of the adsorbed complex less that of the reactants apart. It's negative where the gas binds, before it reacts. Only places near the reacting sites were searched.", "eV": {"r²SCAN+rVV10": -1.47, "CCSD(T) on a cluster": -1.27, "HSE06-D3(BJ)": -1.39, "rev-vdW-DF2": -1.4, "RPBE": -0.72, "ωB97M-V on a cluster": -1.33}, "agreement": "The slab's 3 methods with dispersion agree on the sign, and span 0.08 eV, or 5% of r²SCAN+rVV10's value. RPBE, without dispersion, has the same sign as r²SCAN+rVV10.", "zero_point_term_to_add_eV": {"r²SCAN+rVV10": 0.13}}, {"quantity": "reaction energy", "definition": "The energy of the products apart less that of the reactants apart. It's negative where the step releases energy. The surface after was relaxed from this path's end, and may not be in its lowest form.", "eV": {"r²SCAN+rVV10": -0.43, "CCSD(T) on a cluster": -0.28, "HSE06-D3(BJ)": -0.28, "rev-vdW-DF2": -0.32, "RPBE": 0.0, "ωB97M-V on a cluster": -0.33}, "agreement": "The slab's 3 methods with dispersion agree on the sign, and span 0.15 eV, or 35% of r²SCAN+rVV10's value.", "zero_point_term_to_add_eV": {"r²SCAN+rVV10": 0.1}}, {"quantity": "reaction energy to the lowest product found", "definition": "The same equation's energy, to the lowest product of a separate search over sites and conformers, which a learned potential proposed and DFT relaxed. No path to that product was calculated. This case's series take this value. Its route or site: by a relay. In it O78 is bonded to H121 and Si54; Si81 is bonded to F114, F111, F112 and O85; F114 is bonded to Si81; H121 is bonded to O78.", "eV": {"r²SCAN+rVV10": -0.5, "HSE06-D3(BJ)": -0.4, "rev-vdW-DF2": -0.44, "RPBE": -0.3}, "agreement": "The slab's 3 methods with dispersion agree on the sign, and span 0.10 eV, or 20% of r²SCAN+rVV10's value. RPBE, without dispersion, has the same sign as r²SCAN+rVV10."}, {"quantity": "reaction energy before anything leaves", "definition": "The energy of the path's end less that of the reactants apart.", "eV": {"r²SCAN+rVV10": -1.1, "CCSD(T) on a cluster": -0.88, "HSE06-D3(BJ)": -0.9, "rev-vdW-DF2": -0.95, "RPBE": -0.19, "ωB97M-V on a cluster": -0.94}, "agreement": "The slab's 3 methods with dispersion agree on the sign, and span 0.20 eV, or 18% of r²SCAN+rVV10's value. RPBE, without dispersion, has the same sign as r²SCAN+rVV10.", "zero_point_term_to_add_eV": {"r²SCAN+rVV10": 0.15}}, {"quantity": "desorption energy of what leaves", "definition": "The energy of the products apart less that of the path's end. It includes the surface's relaxation afterwards, and no barrier to it was searched for.", "eV": {"r²SCAN+rVV10": 0.67, "CCSD(T) on a cluster": 0.6, "HSE06-D3(BJ)": 0.62, "rev-vdW-DF2": 0.63, "RPBE": 0.19, "ωB97M-V on a cluster": 0.61}, "agreement": "The slab's 3 methods with dispersion agree on the sign, and span 0.05 eV, or 7% of r²SCAN+rVV10's value. RPBE, without dispersion, has the same sign as r²SCAN+rVV10.", "zero_point_term_to_add_eV": {"r²SCAN+rVV10": -0.06}}], "rate_constants": {"about": "log₁₀ of rates in s⁻¹ over one saddle at one site, by harmonic transition-state theory. Each takes its method's energies, and r²SCAN+rVV10's quantum vibrations of the atoms that the zero-point terms cover, with those under 50 cm⁻¹ raised to that. The spread is that of the methods with dispersion. It isn't the whole error, since tunnelling, other paths, anharmonic motion and the other atoms' entropy are left out. None is given where a barrier is too low for the theory, or from a molecule that the method binds by under 3kT. They haven't been checked against measurements, and aren't rates of growth or etching.", "tables": [{"of": "From the adsorbed complex over saddle 2. The molecule can desorb instead, so this doesn't rank gases by how readily they react. The products lie above this saddle, so the whole step can be far slower.", "rates": [{"celsius": 25, "log10_per_second": {"r²SCAN+rVV10": -1.1, "CCSD(T) on a cluster": -3.9, "HSE06-D3(BJ)": -3.9, "rev-vdW-DF2": -2.5, "RPBE": -8.4, "ωB97M-V on a cluster": -2.4}, "spread_in_decades": 2.8}, {"celsius": 250, "log10_per_second": {"r²SCAN+rVV10": 4.3, "CCSD(T) on a cluster": 2.7, "HSE06-D3(BJ)": 2.7, "rev-vdW-DF2": 3.5, "RPBE": 0.1, "ωB97M-V on a cluster": 3.6}, "spread_in_decades": 1.6}, {"celsius": 600, "log10_per_second": {"r²SCAN+rVV10": 7.2, "CCSD(T) on a cluster": 6.2, "HSE06-D3(BJ)": 6.2, "rev-vdW-DF2": 6.7, "RPBE": 4.7, "ωB97M-V on a cluster": 6.7}, "spread_in_decades": 1.0}]}, {"of": "Backwards from the path's end over saddle 2. The molecule can desorb instead, so this doesn't rank gases by how readily they react.", "rates": [{"celsius": 25, "log10_per_second": {"r²SCAN+rVV10": 5.1, "CCSD(T) on a cluster": 2.7, "HSE06-D3(BJ)": 4.4, "rev-vdW-DF2": 5.2, "RPBE": 0.6, "ωB97M-V on a cluster": 4.2}, "spread_in_decades": 2.5}, {"celsius": 250, "log10_per_second": {"r²SCAN+rVV10": 7.6, "CCSD(T) on a cluster": 6.2, "HSE06-D3(BJ)": 7.1, "rev-vdW-DF2": 7.6, "RPBE": null, "ωB97M-V on a cluster": 7.0}, "spread_in_decades": 1.4}, {"celsius": 600, "log10_per_second": {"r²SCAN+rVV10": 8.8, "CCSD(T) on a cluster": 8.0, "HSE06-D3(BJ)": 8.5, "rev-vdW-DF2": 8.8, "RPBE": null, "ωB97M-V on a cluster": 8.5}, "spread_in_decades": 0.8}]}]}, "notes": ["Where two minima follow each other on the path, the saddle between them wasn't located. They can differ in conformation or in bonding.", "The first search's path had its top at -0.73 eV from the reactants apart in r²SCAN+rVV10, and a saddle at which none of the step's bonds was clearly changing. So the search was repeated from another seed. That gave a path whose saddles and end reach -0.59 eV, and whose reaction energy, with any further reactions, is -0.43 eV. It was less sound or not clearly better, so this record gives the first. The first's reaction energy is -0.43 eV."], "states": {"about": "All of these are r²SCAN+rVV10's, unless a key names another method. An atom's number is its place in the cell, and a bonded neighbour is any atom within about 1.3 times the sum of the covalent radii, which at a saddle can be a mere contact. Energies count from the surface before the step, with any arriving gas far away. An imaginary wavenumber is from DFT's curvature along a direction that the optimiser's model gave, so its size is roughly a lower limit. Stiff vibrations are the harmonic ones above 1300 cm⁻¹, of the atoms around the reacting bonds alone. A slab's gap and edges are those of the whole thin slab at its k-points, surface states and underside included, so they aren't the material's own. Where a molecule has no bound empty level, its LUMO is a state of its box. The dipole is the whole cell's, and is positive where its positive end is on top. Bader's charges are from VASP's smooth valence density, in basins that critic2 found, and in tests lay up to 0.23 e from those of our DFT code (about 6% of Si's, and 10% of H's). ", "in_order": [{"state": "the surface before the step", "is": "a minimum", "lengths_Å": {"Si81–O85": 1.6}, "bonded_neighbours_Å": {"Si81": "F112 1.57, F111 1.58, O85 1.60, O78 1.60", "O85": "Si81 1.60, Si61 1.61"}, "bader_charges_e": {"Si81": 3.28, "O85": -1.62}, "gap_eV": {"r²SCAN+rVV10": 6.62, "HSE06-D3(BJ)": 7.72}, "band_edges_from_the_vacuum_eV": {"r²SCAN+rVV10": {"highest_filled": -8.2, "lowest_empty": -1.59}, "HSE06-D3(BJ)": {"highest_filled": -9.16, "lowest_empty": -1.44}}, "dipole_e_Å": -0.18, "angles_deg": {"Si81–O85–Si61": 159}}, {"state": "the first arriving gas", "is": "a molecule of HF", "lengths_Å": {"F114–H115": 0.92}, "stiff_vibrations_per_cm": [4055], "bonded_neighbours_Å": {"F114": "H115 0.92", "H115": "F114 0.92"}, "bader_charges_e": {"F114": -0.77, "H115": 0.77}, "homo_lumo_gap_eV": {"r²SCAN+rVV10": 9.72, "HSE06-D3(BJ)": 10.73}}, {"state": "the second arriving gas", "is": "a molecule of CH₄O", "lengths_Å": {"O117–H121": 0.96}, "stiff_vibrations_per_cm": [1369, 1464, 1487, 1501, 2985, 3039, 3116, 3801], "bonded_neighbours_Å": {"O117": "H121 0.96, C116 1.42", "H121": "O117 0.96"}, "bader_charges_e": {"O117": -1.17, "H121": 0.61}, "homo_lumo_gap_eV": {"r²SCAN+rVV10": 6.37, "HSE06-D3(BJ)": 7.04}}, {"state": "the adsorbed complex", "is": "a minimum off the path, the lowest that was found with the gas whole, which may lie at another site", "energy_eV": -1.47, "lengths_Å": {"O117–H115": 1.29, "F114–H115": 1.06, "O117–H121": 0.99, "F114–H103": 1.63, "H121–O100": 1.66}, "bonded_neighbours_Å": {"O100": "H104 0.98, Si76 1.64", "H103": "O99 0.98", "F114": "H115 1.06", "H115": "F114 1.06", "O117": "H121 0.99, C116 1.44", "H121": "O117 0.99"}, "bader_charges_e": {"O100": -1.49, "H103": 0.69, "F114": -0.8, "H115": 0.73, "O117": -1.21, "H121": 0.69, "sum over the atoms from the gas": 0.01}, "gap_eV": {"r²SCAN+rVV10": 6.52, "HSE06-D3(BJ)": 7.64}, "dipole_e_Å": -0.14}, {"state": "the path's start", "is": "a minimum", "energy_eV": -0.97, "lengths_Å": {"Si81–F114": 3.09, "O117–H115": 1.54, "O85–H121": 4.02, "F114–H115": 0.97, "O117–H121": 0.97, "Si81–O85": 1.6}}, {"state": "saddle 1", "is": "a saddle", "energy_eV": -0.74, "lengths_Å": {"Si81–F114": 1.9, "O117–H115": 1.18, "O85–H121": 2.77, "F114–H115": 1.15, "O117–H121": 0.98, "Si81–O85": 1.65}, "angles_deg": {"H115–F114–Si81": 120, "O85–Si81–F114": 84, "F114–H115–O117": 174, "H121–O117–H115": 109, "O117–H121–O85": 95, "Si81–O85–H121": 119}, "bonded_neighbours_Å": {"Si81": "F111 1.60, F112 1.61, F114 1.90, O85 1.65, O78 1.66", "O85": "Si61 1.60, Si81 1.65", "F114": "H115 1.15, Si81 1.90", "H115": "F114 1.15, O117 1.18", "O117": "H121 0.98, H115 1.18, C116 1.45", "H121": "O117 0.98"}, "bader_charges_e": {"Si81": 3.3, "O85": -1.62, "F114": -0.81, "H115": 0.72, "O117": -1.2, "H121": 0.68}, "gap_eV": {"r²SCAN+rVV10": 6.37, "HSE06-D3(BJ)": 7.47}, "dipole_e_Å": 0.09}, {"state": "intermediate 1", "is": "a minimum", "energy_eV": -0.74, "lengths_Å": {"Si81–F114": 1.84, "O117–H115": 1.13, "O85–H121": 2.61, "F114–H115": 1.21, "O117–H121": 0.99, "Si81–O85": 1.66}}, {"state": "saddle 2", "is": "a saddle", "energy_eV": -0.73, "lengths_Å": {"Si81–F114": 1.81, "O117–H115": 1.11, "O85–H121": 2.59, "F114–H115": 1.24, "O117–H121": 0.99, "Si81–O85": 1.67}, "angles_deg": {"H115–F114–Si81": 120, "O85–Si81–F114": 85, "F114–H115–O117": 176, "H121–O117–H115": 105, "O117–H121–O85": 98, "Si81–O85–H121": 118}, "bonded_neighbours_Å": {"Si81": "F111 1.61, F112 1.63, F114 1.81, O85 1.67, O78 1.67", "O85": "Si61 1.59, Si81 1.67", "F114": "H115 1.24, Si81 1.81", "H115": "O117 1.11, F114 1.24", "O117": "H121 0.99, H115 1.11, C116 1.46", "H121": "O117 0.99"}, "bader_charges_e": {"Si81": 3.3, "O85": -1.62, "F114": -0.81, "H115": 0.72, "O117": -1.24, "H121": 0.71}, "gap_eV": {"r²SCAN+rVV10": 6.33, "HSE06-D3(BJ)": 7.43}, "dipole_e_Å": 0.11}, {"state": "intermediate 2", "is": "a minimum", "energy_eV": -0.78, "lengths_Å": {"Si81–F114": 1.75, "O117–H115": 1.07, "O85–H121": 2.52, "F114–H115": 1.3, "O117–H121": 1.0, "Si81–O85": 1.7}}, {"state": "intermediate 3", "is": "a minimum", "energy_eV": -0.89, "lengths_Å": {"Si81–F114": 1.66, "O117–H115": 1.01, "O85–H121": 2.4, "F114–H115": 1.55, "O117–H121": 1.01, "Si81–O85": 1.74}}, {"state": "saddle 3", "is": "a saddle", "energy_eV": -0.76, "lengths_Å": {"Si81–F114": 1.66, "O117–H115": 1.01, "O85–H121": 1.79, "F114–H115": 1.55, "O117–H121": 1.01, "Si81–O85": 1.77}, "angles_deg": {"H115–F114–Si81": 120, "O85–Si81–F114": 88, "F114–H115–O117": 152, "H121–O117–H115": 97, "O117–H121–O85": 135, "Si81–O85–H121": 117}, "imaginary_wavenumber_per_cm": 384, "bonded_neighbours_Å": {"Si81": "F111 1.60, F114 1.66, F112 1.72, O78 1.63, O85 1.77", "O85": "Si61 1.61, Si81 1.77", "F114": "Si81 1.66", "H115": "O117 1.01", "O117": "H121 1.01, H115 1.01, C116 1.48", "H121": "O117 1.01"}, "bader_charges_e": {"Si81": 3.29, "O85": -1.6, "F114": -0.83, "H115": 0.73, "O117": -1.24, "H121": 0.71}, "gap_eV": {"r²SCAN+rVV10": 6.42, "HSE06-D3(BJ)": 7.48}, "dipole_e_Å": 0.32}, {"state": "intermediate 4", "is": "a minimum", "energy_eV": -1.07, "lengths_Å": {"Si81–F114": 1.59, "O117–H115": 0.97, "O85–H121": 1.04, "F114–H115": 2.42, "O117–H121": 1.49, "Si81–O85": 2.03}}, {"state": "saddle 4", "is": "a saddle", "energy_eV": -1.06, "lengths_Å": {"Si81–F114": 1.58, "O117–H115": 0.97, "O85–H121": 1.02, "F114–H115": 2.56, "O117–H121": 1.57, "Si81–O85": 2.32}, "angles_deg": {"H115–F114–Si81": 135, "O85–Si81–F114": 77, "F114–H115–O117": 99, "H121–O117–H115": 106, "O117–H121–O85": 177, "Si81–O85–H121": 103}, "bonded_neighbours_Å": {"Si81": "F111 1.57, F114 1.58, F112 1.63, O78 1.60", "O85": "H121 1.02, Si61 1.64", "F114": "Si81 1.58", "H115": "O117 0.97", "O117": "H115 0.97, C116 1.43", "H121": "O85 1.02"}, "bader_charges_e": {"Si81": 3.28, "O85": -1.49, "F114": -0.84, "H115": 0.67, "O117": -1.21, "H121": 0.68}, "gap_eV": {"r²SCAN+rVV10": 6.4, "HSE06-D3(BJ)": 7.44}, "dipole_e_Å": 0.25}, {"state": "intermediate 5", "is": "a minimum", "energy_eV": -1.06, "lengths_Å": {"Si81–F114": 1.58, "O117–H115": 0.96, "O85–H121": 1.01, "F114–H115": 2.65, "O117–H121": 1.59, "Si81–O85": 2.49}}, {"state": "the path's end", "is": "a minimum", "energy_eV": -1.1, "lengths_Å": {"Si81–F114": 1.57, "O117–H115": 0.96, "O85–H121": 1.0, "F114–H115": 2.71, "O117–H121": 1.61, "Si81–O85": 2.66}, "bonded_neighbours_Å": {"Si81": "F111 1.57, F114 1.57, F112 1.60, O78 1.59", "O85": "H121 1.00, Si61 1.62", "F114": "Si81 1.57", "H115": "O117 0.96", "O117": "H115 0.96, C116 1.43", "H121": "O85 1.00"}, "bader_charges_e": {"Si81": 3.28, "O85": -1.5, "F114": -0.84, "H115": 0.66, "O117": -1.2, "H121": 0.69}, "gap_eV": {"r²SCAN+rVV10": 6.33, "HSE06-D3(BJ)": 7.31}, "dipole_e_Å": 0.41}, {"state": "the surface after the step", "is": "a minimum", "lengths_Å": {"Si81–F114": 1.57, "O85–H121": 0.96, "Si81–O85": 2.72}, "stiff_vibrations_per_cm": [3791], "bonded_neighbours_Å": {"Si81": "F111 1.57, F114 1.57, F112 1.59, O78 1.59", "O85": "H121 0.96, Si61 1.64", "F114": "Si81 1.57", "H121": "O85 0.96"}, "bader_charges_e": {"Si81": 3.28, "O85": -1.43, "F114": -0.83, "H121": 0.65}, "gap_eV": {"r²SCAN+rVV10": 6.51, "HSE06-D3(BJ)": 7.56}, "band_edges_from_the_vacuum_eV": {"r²SCAN+rVV10": {"highest_filled": -7.96, "lowest_empty": -1.45}, "HSE06-D3(BJ)": {"highest_filled": -8.89, "lowest_empty": -1.33}}, "dipole_e_Å": 0.05}, {"state": "the leaving gas", "is": "a molecule of CH₄O", "lengths_Å": {"O117–H115": 0.96}, "stiff_vibrations_per_cm": [1365, 1462, 1486, 1498, 2979, 3033, 3107, 3794], "bonded_neighbours_Å": {"H115": "O117 0.96", "O117": "H115 0.96, C116 1.42"}, "bader_charges_e": {"H115": 0.61, "O117": -1.17}, "homo_lumo_gap_eV": {"r²SCAN+rVV10": 6.38, "HSE06-D3(BJ)": 7.04}}]}, "structures": {"about": "Positions in Å of the reacting groups and the atoms that hold them, with the vacuum along +z. The minima and saddles are r²SCAN+rVV10's. The slab is periodic in its plane, so two bonded atoms may be printed a cell apart.", "the path's start": "Si61 7.31 14.17 11.87; O78 3.58 13.41 12.46; Si81 4.80 13.12 13.48; O85 6.20 13.54 12.85; F111 4.53 14.05 14.73; F112 4.67 11.65 14.01; F114 7.17 12.04 15.13; H115 7.82 12.70 15.41; C116 7.90 15.06 15.83; O117 8.71 13.88 15.82; H118 7.43 15.23 14.86; H119 7.12 14.90 16.58; H120 8.49 15.93 16.12; H121 9.44 14.02 15.19", "saddle 1": "Si61 7.24 14.21 11.88; O78 3.71 13.60 12.38; Si81 4.73 13.20 13.62; O85 6.15 13.64 12.91; F111 4.17 14.27 14.68; F112 4.10 11.74 13.88; F114 5.86 12.63 15.04; H115 6.96 12.97 15.08; C116 7.98 14.73 15.74; O117 8.06 13.37 15.22; H118 7.40 15.36 15.07; H119 7.49 14.65 16.71; H120 9.00 15.10 15.85; H121 8.50 13.39 14.35", "saddle 2": "Si61 7.24 14.21 11.88; O78 3.74 13.60 12.38; Si81 4.76 13.04 13.58; O85 6.16 13.64 12.89; F111 4.30 14.05 14.74; F112 3.91 11.66 13.78; F114 5.88 12.20 14.73; H115 7.04 12.59 14.85; C116 7.95 14.29 15.66; O117 8.07 13.00 14.99; H118 7.26 14.94 15.11; H119 7.56 14.08 16.65; H120 8.95 14.72 15.71; H121 8.41 13.14 14.07", "saddle 3": "Si61 7.31 14.16 11.89; O78 3.96 13.50 12.23; Si81 4.71 13.40 13.67; O85 6.31 13.43 12.93; F111 5.02 14.71 14.54; F112 3.20 13.20 14.47; F114 5.16 12.01 14.44; H115 6.66 11.68 14.65; C116 8.06 12.84 15.59; O117 7.64 11.89 14.54; H118 7.33 13.65 15.65; H119 8.10 12.27 16.51; H120 9.04 13.21 15.30; H121 7.57 12.41 13.68", "saddle 4": "Si61 7.44 14.08 11.84; O78 3.86 13.38 12.36; Si81 4.38 13.32 13.87; O85 6.47 13.24 12.86; F111 5.00 14.62 14.49; F112 2.99 13.25 14.71; F114 5.00 11.98 14.43; H115 7.37 11.05 14.72; C116 8.09 12.57 15.76; O117 7.87 11.86 14.54; H118 7.15 12.89 16.22; H119 8.66 11.96 16.47; H120 8.69 13.45 15.50; H121 7.01 12.67 13.50", "the path's end": "Si61 7.46 14.03 11.83; O78 3.65 13.29 12.50; Si81 4.15 13.32 14.01; O85 6.50 13.11 12.77; F111 4.98 14.59 14.40; F112 2.89 13.43 14.98; F114 4.85 12.00 14.51; H115 7.35 11.02 14.83; C116 8.00 12.62 15.78; O117 7.83 11.82 14.61; H118 7.04 12.93 16.20; H119 8.58 12.08 16.54; H120 8.56 13.51 15.47; H121 7.00 12.59 13.47"}, "notes_on_the_results": {"doubts": ["The path's start lies 0.50 eV above the adsorbed complex. No path up to it was converged, so a higher saddle may lie there.", "At saddle 2 none of the step's own bonds is clearly forming or breaking: each is either well beyond a bond's length or little changed by the unstable mode, in which F114 moves most. So it's either a very loose saddle or that of another motion on the way, such as a group's turning. Values that rest on it are this path's, and a better path may lie lower."]}, "run_times": ["search for the lowest product with the learned potential PET-MAD and D3(BJ), 3 runs (113 to 121 atoms): 474 to 752 s each on 16 vCPUs (AMD EPYC, Intel Xeon).", "relaxations with the learned potential PET-MAD and D3(BJ) (113 atoms): 510 s on 8 vCPUs (AMD EPYC).", "search for the step's paths with the learned potential PET-MAD and D3(BJ), 2 runs (121 atoms): 9,904 to 12,678 s each on 16 vCPUs (AMD EPYC).", "starts for a second search with the learned potential PET-MAD and D3(BJ), 2 runs (121 atoms): 366 to 448 s each on 8 vCPUs (AMD EPYC).", "searches for saddles and their ends with a learned potential, and not DFT, 2 runs (121 atoms): 293 to 330 s each on one shared H100.", "single points on a second search's paths with the learned potential PET-MAD and D3(BJ), 2 runs (121 atoms): 293 to 353 s each on 4 vCPUs (AMD EPYC).", "first guesses at the step's saddles with the learned potential PET-MAD and D3(BJ) (115 atoms): 462 s on 16 vCPUs (AMD EPYC).", "relaxations with a learned potential, and not DFT (115 atoms): 73 s on one shared H100.", "checks of the proposed structures with the learned potential PET-MAD and D3(BJ) (115 atoms): 33 s on 8 vCPUs (Intel Xeon).", "search for adsorbed complexes with the learned potential PET-MAD and D3(BJ), 2 runs (121 atoms): 1,093 to 1,194 s each on 16 vCPUs (AMD EPYC).", "single points of a molecule or a capped cluster in HSE06-D3(BJ), ωB97M-V, r²SCAN+rVV10, in a triple-zeta basis, in PySCF, 11 runs (2 to 18 atoms): 10 to 146 s each on 8 vCPUs (AMD EPYC, Intel Xeon).", "CCSD(T) of a molecule or a capped cluster in a triple-zeta basis, with MP2 in a quadruple-zeta one, in PySCF, 4 runs (2 to 10 atoms): 10 to 84 s each on 8 vCPUs (AMD EPYC).", "CCSD(T) of a molecule or a capped cluster in a triple-zeta basis, with MP2 in a quadruple-zeta one, in PySCF, 7 runs (12 to 18 atoms): 152 to 752 s each on 16 vCPUs (AMD EPYC, Intel Xeon)."]}